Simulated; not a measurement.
{"formula": "RbBiZn2Br8", "space_group": "R-3", "property": "effective masses", "method": {"name": "r²SCAN+rVV10 without spin–orbit coupling or phonons, as the bare bands' conductivity masses, averaged over each edge's carriers at 300 K", "program": "The DFT code and BoltzTraP2 26.3.1"}, "notes": ["A carrier's mass is the harmonic mean over directions.", "The distance to the next band is the least at one k-point, among the states within 0.1 eV of the edge.", "Spin–orbit coupling on its heavy atoms can change the masses markedly.", "Values are capped at 50 mₑ. A heavier mass is only rough, and the interpolation's noise can make it far too light.", "Coordinates of k are in the reciprocal axes of the conventional cell.", "The remaining notes are on the crystal's structure and ground state.", "Without spin–orbit coupling, the gap in r²SCAN+rVV10 of a compound of Pb, Bi or Po can be far wider than the real one, as it is in PbTe and Bi₂Te₃.", "With spin–orbit coupling a gap in r²SCAN+rVV10 is usually too narrow, so it needn't be nearer the real one than the gap without."], "caution": "Some of these results are doubtful; see the notes after them.", "values": {"electron_mass_mₑ": 0.88, "electron_masses_by_direction_mₑ": {"in the ab plane": 0.62, "along c": 6.0}, "electron_density_of_states_mass_mₑ": 1.3, "effective_density_of_conduction_states_at_300_K_per_cm3": 3.6e+19, "conduction_bottom_at": "zone-boundary point k = (0, 0, 1.5)", "distance_to_the_next_conduction_band_eV": 0.24, "hole_mass_mₑ": 5.1, "hole_masses_by_direction_mₑ": {"in the ab plane": 3.5, "along c": "over 50"}, "hole_density_of_states_mass_mₑ": 8.3, "effective_density_of_valence_states_at_300_K_per_cm3": 6e+20, "valence_top_at": "near k = (0.65, −0.33, 0.73)", "distance_to_the_next_valence_band_eV": 0.18}, "structure": {"cell": {"a": 6.731, "c": 28.974}, "sites": [["Rb", "3a", 0, 0, 0], ["Bi", "3b", 0, 0, 0.5], ["Zn", "6c", 0, 0, 0.2533], ["Br", "6c", 0, 0, 0.3334], ["Br", "18f", 0.0058, 0.3162, 0.8906]], "relaxed_in": "r²SCAN+rVV10", "starting_structure": "a calculated one from the Alexandria database"}, "ground_state": {"method": "r²SCAN+rVV10", "program": "dft", "energy_above_hull_meV_per_atom": 33, "magnetic_order": "none"}, "notes_on_the_results": {"notes": ["Holes, whose edge lies at a point near k = (0.65, −0.33, 0.73): 3.51 mₑ in the ab plane and 68 along c, with a harmonic mean of 5.13. Their density-of-states mass, with all bands and valleys, is 8.26 mₑ. At the edge's own wavevector, the next band lies 0.45 eV lower. Among the states within 0.1 eV of the edge, that vertical distance falls to about 0.18 eV."], "on_the_method": {"known_error": "We have no test on bands as narrow as its holes', whose masses depend strongly on the functional, and whose real carriers often hop as small polarons."}}, "run_times": {"this_property": ["r²SCAN+rVV10 single point with band energies, 5 runs (12 atoms, 32 k-points): from 4 s (bands at 35 k-points) to 29 s (bands at 320 k-points) on 16 vCPUs, summing to 74 s.", "r²SCAN+rVV10 single point with band energies (12 atoms, 32 k-points, bands at 1 k-point): 10 s on 4 vCPUs (Intel Xeon).", "BoltzTraP2, band interpolation and Boltzmann transport (12 atoms, 6 bands, 521 irreducible k-points): 9 s on 4 vCPUs (AMD EPYC).", "Together these used 21 vCPU-minutes."]}}